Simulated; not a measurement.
{"series": "Guests making the same hops into vacancies of amorphous Co₅₀Ta₅₀: hop 3, between sites of Ta", "what_changes": "the guest", "about": "These values are gathered from the members' own records, and the series may have further members that aren't given here. A pair of members is compared in the methods that have both. The methods disagree on it if two put it in opposite orders, each by more than any stated margin, and it's otherwise too close to tell if one is within that margin. Signs are counted likewise. A percentage is null where the mean size is within the margin. Agreement between methods doesn't show that they're right.", "quantities": [{"quantity": "the energy of putting the guest on that site, against both elements, in eV", "methods_and_checks": ["Plane-wave PAW DFT, on paths that a learned potential proposed, in cells of 100 to 120 atoms that learned potentials quenched. The other methods are single points on them, and PBEsol's and RPBE's are scaled to their own volumes. This missed its check. In 14 cases in glasses of metals alone, changes between guests in the main method's mean activation over the host's own atom were set against those in measured activation energies of diffusion (Hahn et al., 1987; Dörner and Mehrer, 1991; Sharma et al., 1994; Faupel et al., 2003). They were off by a mean of 0.28 eV, or 99% of their measured size, and 3 of the 6 over 0.3 eV had the right sign. No barrier, binding, substitution energy or vacancy's energy was checked by itself. Sites differ, and one guest's barriers in one host scatter by a median 60% of their mean."], "members": [{"member": "Li"}, {"member": "Be"}, {"member": "B"}, {"member": "Na"}, {"member": "Mg"}, {"member": "Al"}, {"member": "Si"}, {"member": "P"}, {"member": "K"}, {"member": "Ti"}, {"member": "V"}, {"member": "Cr"}, {"member": "Mn"}, {"member": "Fe"}, {"member": "Co"}, {"member": "Ni"}, {"member": "Cu"}, {"member": "Zn"}, {"member": "Ga"}, {"member": "Ge"}, {"member": "Y"}, {"member": "Zr"}, {"member": "Nb"}, {"member": "Mo"}, {"member": "Ru"}, {"member": "Rh"}, {"member": "Pd"}, {"member": "Ag"}, {"member": "In"}, {"member": "Sn"}, {"member": "Sb"}, {"member": "La"}, {"member": "Hf"}, {"member": "W"}, {"member": "Re"}, {"member": "Ir"}, {"member": "Pt"}, {"member": "Au"}, {"member": "Bi"}]}, {"quantity": "the guest's binding to the vacancy, positive where they attract, in eV", "methods_and_checks": ["Plane-wave PAW DFT, on paths that a learned potential proposed, in cells of 100 to 120 atoms that learned potentials quenched. The other methods are single points on them, and PBEsol's and RPBE's are scaled to their own volumes. This missed its check. In 14 cases in glasses of metals alone, changes between guests in the main method's mean activation over the host's own atom were set against those in measured activation energies of diffusion (Hahn et al., 1987; Dörner and Mehrer, 1991; Sharma et al., 1994; Faupel et al., 2003). They were off by a mean of 0.28 eV, or 99% of their measured size, and 3 of the 6 over 0.3 eV had the right sign. No barrier, binding, substitution energy or vacancy's energy was checked by itself. Sites differ, and one guest's barriers in one host scatter by a median 60% of their mean."], "members": [{"member": "Li"}, {"member": "Be"}, {"member": "B"}, {"member": "Na"}, {"member": "Mg"}, {"member": "Al"}, {"member": "Si"}, {"member": "P"}, {"member": "K"}, {"member": "Ti"}, {"member": "V"}, {"member": "Cr"}, {"member": "Mn"}, {"member": "Fe"}, {"member": "Co"}, {"member": "Ni"}, {"member": "Cu"}, {"member": "Zn"}, {"member": "Ga"}, {"member": "Ge"}, {"member": "Y"}, {"member": "Zr"}, {"member": "Nb"}, {"member": "Mo"}, {"member": "Ru"}, {"member": "Rh"}, {"member": "Pd"}, {"member": "Ag"}, {"member": "In"}, {"member": "Sn"}, {"member": "Sb"}, {"member": "La"}, {"member": "Hf"}, {"member": "W"}, {"member": "Re"}, {"member": "Ir"}, {"member": "Pt"}, {"member": "Au"}, {"member": "Bi"}]}, {"quantity": "the hop's barrier, in eV", "methods_and_checks": ["Plane-wave PAW DFT, on paths that a learned potential proposed, in cells of 100 to 120 atoms that learned potentials quenched. The other methods are single points on them, and PBEsol's and RPBE's are scaled to their own volumes. This missed its check. In 14 cases in glasses of metals alone, changes between guests in the main method's mean activation over the host's own atom were set against those in measured activation energies of diffusion (Hahn et al., 1987; Dörner and Mehrer, 1991; Sharma et al., 1994; Faupel et al., 2003). They were off by a mean of 0.28 eV, or 99% of their measured size, and 3 of the 6 over 0.3 eV had the right sign. No barrier, binding, substitution energy or vacancy's energy was checked by itself. Sites differ, and one guest's barriers in one host scatter by a median 60% of their mean."], "members": [{"member": "Li"}, {"member": "Be"}, {"member": "B"}, {"member": "Na"}, {"member": "Mg"}, {"member": "Al"}, {"member": "Si"}, {"member": "P"}, {"member": "K"}, {"member": "Ti"}, {"member": "V"}, {"member": "Cr"}, {"member": "Mn"}, {"member": "Fe"}, {"member": "Co"}, {"member": "Ni"}, {"member": "Cu"}, {"member": "Zn"}, {"member": "Ga"}, {"member": "Ge"}, {"member": "Y"}, {"member": "Zr"}, {"member": "Nb"}, {"member": "Mo"}, {"member": "Ru"}, {"member": "Rh"}, {"member": "Pd"}, {"member": "Ag"}, {"member": "In"}, {"member": "Sn"}, {"member": "Sb"}, {"member": "La"}, {"member": "Hf"}, {"member": "Ta"}, {"member": "W"}, {"member": "Re"}, {"member": "Ir"}, {"member": "Pt"}, {"member": "Au"}, {"member": "Bi"}]}, {"quantity": "the energy of forming the vacancy beside the guest and making the hop, over that for the host's own atom, in eV", "methods_and_checks": ["Plane-wave PAW DFT, on paths that a learned potential proposed, in cells of 100 to 120 atoms that learned potentials quenched. The other methods are single points on them, and PBEsol's and RPBE's are scaled to their own volumes. This missed its check. In 14 cases in glasses of metals alone, changes between guests in the main method's mean activation over the host's own atom were set against those in measured activation energies of diffusion (Hahn et al., 1987; Dörner and Mehrer, 1991; Sharma et al., 1994; Faupel et al., 2003). They were off by a mean of 0.28 eV, or 99% of their measured size, and 3 of the 6 over 0.3 eV had the right sign. No barrier, binding, substitution energy or vacancy's energy was checked by itself. Sites differ, and one guest's barriers in one host scatter by a median 60% of their mean."], "members": [{"member": "Li"}, {"member": "Be"}, {"member": "B"}, {"member": "Na"}, {"member": "Mg"}, {"member": "Al"}, {"member": "Si"}, {"member": "P"}, {"member": "K"}, {"member": "Ti"}, {"member": "V"}, {"member": "Cr"}, {"member": "Mn"}, {"member": "Fe"}, {"member": "Co"}, {"member": "Ni"}, {"member": "Cu"}, {"member": "Zn"}, {"member": "Ga"}, {"member": "Ge"}, {"member": "Y"}, {"member": "Zr"}, {"member": "Nb"}, {"member": "Mo"}, {"member": "Ru"}, {"member": "Rh"}, {"member": "Pd"}, {"member": "Ag"}, {"member": "In"}, {"member": "Sn"}, {"member": "Sb"}, {"member": "La"}, {"member": "Hf"}, {"member": "W"}, {"member": "Re"}, {"member": "Ir"}, {"member": "Pt"}, {"member": "Au"}, {"member": "Bi"}]}]}